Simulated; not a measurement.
{"formula": "KZnScS3", "space_group": "Cmcm", "property": "electric field gradients and quadrupole couplings", "method": {"name": "r²SCAN", "program": "dft", "known_error": "In our tests on 74 crystals, 83 quadrupole couplings of various elements lay typically 10% from the measured ones, and within 25% four times in five, though small ones can be far off."}, "notes": ["The gradients are for atoms at rest. Vzz is the tensor's principal value of largest size. A coupling is the size of eQVzz/h, for the isotope's tabulated quadrupole moment Q (Stone, IAEA, INDC(NDS)-0833, 2021). A site's number counts its element's sites in the structure's order.", "The remaining notes are on the crystal's structure and ground state.", "The gap in r²SCAN is typically 20 to 30% too narrow, by our tests."], "values": {"sites": {"K": {"Vzz_1e21_V_per_m2": 0.78, "asymmetry": 0.49, "isotope": "39K", "quadrupole_coupling_size_MHz": 1.14, "highest_NQR_line_MHz": 0.594}, "Zn": {"Vzz_1e21_V_per_m2": -3.44, "asymmetry": 0.21, "isotope": "67Zn", "quadrupole_coupling_size_MHz": 10.1, "highest_NQR_line_MHz": 3.02}, "Sc": {"Vzz_1e21_V_per_m2": 2.59, "asymmetry": 0.21, "Vzz_axis": "towards a neighbouring S", "isotope": "45Sc", "quadrupole_coupling_size_MHz": 13.8, "highest_NQR_line_MHz": 2.94}, "S1": {"Vzz_1e21_V_per_m2": 3.34, "asymmetry": 0.22, "isotope": "33S", "quadrupole_coupling_size_MHz": 5.61, "highest_NQR_line_MHz": 2.83}, "S2": {"Vzz_1e21_V_per_m2": 5.51, "asymmetry": 0.18, "isotope": "33S", "quadrupole_coupling_size_MHz": 9.25, "highest_NQR_line_MHz": 4.65}}}, "structure": {"cell": {"a": 3.814, "b": 14.147, "c": 10.071}, "sites": [["K", "4c", 0, 0.2557, 0.25], ["Zn", "4c", 0, 0.5367, 0.25], ["Sc", "4a", 0, 0, 0], ["S", "4c", 0, 0.9384, 0.25], ["S", "8f", 0, 0.3807, 0.5552]], "relaxed_in": "r²SCAN", "starting_structure": "a calculated one from the Alexandria database"}, "ground_state": {"method": "r²SCAN", "program": "dft", "energy_above_hull_meV_per_atom": 20, "magnetic_order": "none"}, "run_times": {"this_property": ["r²SCAN single point with electric field gradients (12 atoms, 144 k-points): 21 s on 4 vCPUs (Intel Xeon)."]}}